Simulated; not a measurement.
{"formula": "Y2PtAl8", "space_group": "P4/mmm", "property": "relaxed structure and formation energy", "method": {"name": "r²SCAN", "program": "dft", "known_error": "On alloys and other crystals with few anions or none in our tests, it missed measured formation enthalpies by 0.05 eV per atom and volumes by 1.5% on average. Its competing phases and elements may have used any of our builds. Put on one zero, their energies agreed within 0.13 meV per atom in nine of ten, but about one magnetic run in fifty ended in another state."}, "notes": ["A learned potential took the relaxation's first steps, and DFT finished it. No distortion of lower symmetry was looked for, except any that an order of spins or orbitals brings, so the crystal may be unstable against one.", "The values with spin–orbit coupling rest on a further run, with no atom moved. All the others leave it out.", "The hull is built from a list of measured and predicted phases of these elements, in the same method. Most of those were relaxed by a learned potential and then loosely by DFT, which in a few left the potential's cell as it was.", "In our tests the cohesive energies of 22 transition metals missed by 0.4 eV per atom on average, and a compound carries its elements' errors in proportion.", "The states at the Fermi level are averaged over about 0.1 eV.", "A label such as Al1 counts that element's sites, in the structure's order.", "The formation energy is relative to hcp Y (ferromagnetic in r²SCAN, unlike the real metal; the moments lower that metal by about 40 meV per Y atom), fcc Pt and fcc Al.", "Our list of phases has no other structure of this formula, so none was compared."], "values": {"formation_energy_eV_per_atom": -0.593, "energy_above_hull_meV_per_atom": 42, "cohesive_energy_eV_per_atom": 4.47, "band_gap_eV": 0.0, "states_at_fermi_level_per_eV_per_atom": 0.27, "unenhanced_sommerfeld_coefficient_mJ_per_K2_per_mol_of_atoms": 0.64, "density_g_per_cm3": 4.78, "volume_Å3_per_atom": 18.57, "magnetic_order": "none", "formation_energy_with_spin_orbit_eV_per_atom": -0.592, "band_gap_with_spin_orbit_eV": 0.0, "states_at_fermi_level_with_spin_orbit_per_eV_per_atom": 0.27, "dimensions_of_bonding": 3, "is_polar": false, "nearest_neighbours_Å": {"Pt–Al": 2.55, "Al–Al": 2.77, "Y–Al": 2.99}, "neighbours": {"Y": "12 Al (4 at 2.99, 4 at 3.00 and 4 at 3.03 Å)", "Pt": "8 Al at 2.55 Å [cube]", "Al1": "4 Y at 3.00 Å and 8 Al (4 at 3.03 and 4 at 3.06 Å) [cuboctahedron]", "Al2": "8 Al (4 at 2.93 and 4 at 3.06 Å) and 4 Y at 3.03 Å [cuboctahedron]", "Al3": "2 Pt at 2.55 Å, 7 Al (1 at 2.77, 2 at 2.93 and 4 at 3.03 Å) and 2 Y at 2.99 Å"}, "shortest_distances_of_other_pairs_Å": {"Y–Pt": 3.47}, "lowest_mixture_of_other_formulas": [{"formula": "YAl3", "space_group": "P6_3/mmc", "share_of_atoms": 0.566, "formation_energy_eV_per_atom": -0.468, "structure_is_from": "the Materials Project"}, {"formula": "Y4Pt9Al24", "space_group": "P-1", "share_of_atoms": 0.374, "formation_energy_eV_per_atom": -0.993, "structure_is_by_analogy": true}, {"formula": "Al", "share_of_atoms": 0.061}], "energy_above_that_mixture_meV_per_atom": 42}, "structure": {"cell": {"a": 4.284, "c": 11.135}, "sites": [["Y", "2g", 0, 0, 0.3113], ["Pt", "1a", 0, 0, 0], ["Al", "2e", 0, 0.5, 0.5], ["Al", "2h", 0.5, 0.5, 0.3033], ["Al", "4i", 0, 0.5, 0.1243]], "relaxed_in": "r²SCAN", "before_relaxation": {"source": "a calculated one from the Alexandria database", "space_group": "P4/mmm", "cell": {"a": 4.294, "c": 11.211}, "sites": [["Y", "2g", 0, 0, 0.3115], ["Pt", "1a", 0, 0, 0], ["Al", "2e", 0, 0.5, 0.5], ["Al", "2h", 0.5, 0.5, 0.3038], ["Al", "4i", 0, 0.5, 0.1252]]}}, "notes_on_the_results": {"notes": ["The relaxed crystal is itself among the listed phases, one from Alexandria.", "No moments survive from a start with parallel spins."]}, "run_times": {"relaxation_and_ground_state": ["The learned potential PET-MAD, first guess at the structure, which DFT may not use (11 atoms): 12 s on 4 vCPUs (AMD EPYC).", "r²SCAN single point, 4 runs (11 atoms): from 7 s (144 k-points, light settings) to 13 s (144 k-points, spin-polarised, light settings) on 4 vCPUs (AMD EPYC), summing to 39 s.", "r²SCAN relaxation, 2 runs (11 atoms): 8 s (196 k-points, 5 steps) and 9 s (432 k-points, 4 steps) on 16 vCPUs (AMD EPYC).", "r²SCAN single point with band energies (11 atoms, 256 k-points, bands at 121 k-points): 7 s on 16 vCPUs (AMD EPYC).", "r²SCAN single point with density of states (11 atoms, 147 k-points, 1,176-point k-mesh for the density of states): 6 s on 16 vCPUs (AMD EPYC).", "r²SCAN+SOC single point with density of states (11 atoms, 147 k-points, 1,176-point k-mesh for the density of states): 13 s on 16 vCPUs (AMD EPYC).", "Together these used 15 vCPU-minutes."]}}